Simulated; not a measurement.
{"formula": "LiSb3O8", "space_group": "P2_1/c", "property": "electronic permittivity and Born charges", "method": {"name": "HSE06 perturbation theory, with the ions held, on the structure from r²SCAN", "program": "dft", "known_error": "In our tests of HSE06 on 19 crystals without moments, the electronic permittivity was typically 2% from the measured one, and at worst 35% too low."}, "notes": ["The indices and the reflectance, at normal incidence, hold well below the gap and above the vibrations, and the polarisability is by Clausius and Mossotti's relation. A single permittivity is a mean over directions, and the single index and the reflectance follow from the mean electronic permittivity. The principal indices are listed lowest first, and the birefringence is their spread.", "Tensors have x along a and y in the plane of a and b, and a Born tensor is that of the atom at its site's listed position, with a row for each direction of the field. An element's sites are numbered in the structure's order.", "The structure's stability wasn't tested in HSE06.", "The values leave out spin–orbit coupling.", "The remaining notes are on the crystal's structure and ground state.", "The gap in r²SCAN is typically 20 to 30% too narrow, by our tests."], "values": {"electronic_permittivity": 3.8, "refractive_index": 1.95, "principal_refractive_indices": [1.919, 1.921, 2.003], "birefringence": 0.084, "reflectance_below_the_gap": 0.103, "electronic_polarisability_Å3_per_formula_unit": 15.6, "electronic_permittivity_tensor": [[3.77, 0, -0.15], [0, 3.69, 0], [-0.15, 0, 3.92]], "born_charges_e": [{"site": "Li", "mean": 1.23, "tensor": [[1.22, -0.1, -0.04], [-0.11, 1.2, -0.14], [-0.06, -0.08, 1.28]]}, {"site": "Sb1", "mean": 4.9, "tensor": [[4.15, -0.34, -0.2], [-1.1, 4.54, 0.49], [-0.23, -0.77, 6.0]]}, {"site": "Sb2", "mean": 4.96, "tensor": [[5.35, -0.45, -0.12], [-0.14, 4.99, -0.52], [-0.1, 0.04, 4.55]]}, {"site": "O1", "mean": -2.03, "tensor": [[-2.46, -0.89, -0.01], [-0.85, -2.14, -0.06], [-0.06, -0.15, -1.47]]}, {"site": "O2", "mean": -1.82, "tensor": [[-1.8, 0.12, 0.53], [0.11, -1.49, 0.11], [0.41, 0.13, -2.19]]}, {"site": "O3", "mean": -1.98, "tensor": [[-1.66, -0.49, -0.4], [-0.52, -2.04, -0.65], [-0.27, -0.73, -2.23]]}, {"site": "O4", "mean": -2.2, "tensor": [[-2.11, 0.64, 0.13], [0.66, -2.19, 0.64], [0.17, 0.46, -2.3]]}]}, "structure": {"cell": {"a": 5.624, "b": 4.721, "c": 10.3, "beta": 96.45}, "sites": [["Li", "2a", 0, 0, 0], ["Sb", "2d", 0.5, 0, 0.5], ["Sb", "4e", 0.2367, 0.0211, 0.7513], ["O", "4e", 0.0139, 0.1903, 0.1764], ["O", "4e", 0.2352, 0.6687, 0.0815], ["O", "4e", 0.2825, 0.2063, 0.9205], ["O", "4e", 0.4785, 0.7176, 0.8259]], "relaxed_in": "r²SCAN", "starting_structure": "a measured one from the Crystallography Open Database"}, "ground_state": {"method": "r²SCAN", "program": "dft", "energy_above_hull_meV_per_atom": 0, "magnetic_order": "none"}, "run_times": {"this_property": ["HSE06 single point (24 atoms, 18 k-points): 17 s on 16 vCPUs (Intel Xeon).", "HSE06 DFPT permittivity and Born charges with their ground state (24 atoms, 18 k-points, further k-points of its own for the field's response): 84 s on 16 vCPUs (AMD EPYC).", "Together these used 27 vCPU-minutes."]}}